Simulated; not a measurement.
{"formula": "AlCr3VS8", "space_group": "R3m", "property": "a calculation that gave no result", "of": {"calculation": "a fit to the energies of spin orders", "settings": {"transition": "Néel"}}, "method": {"name": "a fit to the energies of spin orders, for the crystal as relaxed in r²SCAN", "program": "The DFT code for the ground state"}, "notes": ["Those differ slightly, which adds to the error of any difference between the runs, and can by itself fail a check.", "The remaining notes are on the crystal's structure and ground state.", "r²SCAN can choose the wrong magnetic order, or give one to a crystal that really has none."], "caution": "The crystal's structure or ground state is in some doubt; see the notes after the results.", "structure": {"cell": {"a": 6.978, "c": 16.875}, "sites": [["Al", "3a", 0, 0, 0], ["Cr", "9b", 0.1568, 0.8432, 0.4587], ["V", "3a", 0, 0, 0.6041], ["S", "3a", 0, 0, 0.3776], ["S", "3a", 0, 0, 0.8659], ["S", "9b", 0.1547, 0.8453, 0.7087], ["S", "9b", 0.1701, 0.8299, 0.2054]], "relaxed_in": "r²SCAN", "starting_structure": "a calculated one, made by putting other elements into a structure from the Materials Project or the Crystallography Open Database and relaxing it with the learned potential PET-OMat"}, "ground_state": {"method": "r²SCAN", "program": "dft", "energy_above_hull_meV_per_atom": 6, "magnetic_order": "antiferromagnetic"}, "notes_on_the_results": {"notes": ["The calculation in r²SCAN gave no ordering temperature. The couplings were to be fitted to the energies of collinear orders. 13 runs were made, in cells of up to 26 atoms, of which 6 are left out, for moments that changed their sizes or directions. The k-meshes have 49 to 108 points. The order's distortion, which is averaged out of the structure, is left out of these runs too. It lowers the calculated order, so the model can understate that order's stability and its ordering temperature. That leaves too few to fix the couplings, so there are no values. Spins that turn over or change size with their order don't follow a Heisenberg model.", "The remaining notes are on the crystal's structure and ground state.", "In its magnetic order, a distortion strains the crystal by up to 0.5% and shifts atoms by up to 0.03 Å, which is averaged out in the structure that is given.", "Without a U, the gap in r²SCAN of a compound with moments on an open d shell can be several times too narrow."]}, "run_times": {"this_calculation": ["r²SCAN single point, 8 runs (spin-polarised): from 21 s to 45 s (both of those: 26 atoms, 50 k-points) on 16 vCPUs (AMD EPYC), summing to 3.8 min.", "r²SCAN single point, 5 runs (spin-polarised): from 36 s (13 atoms, 108 k-points) to 3.2 min (26 atoms, 50 k-points) on 16 vCPUs (AMD EPYC), summing to 6.7 min.", "Together these used 2.8 vCPU-hours."]}}